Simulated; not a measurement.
{"formula": "Cs2TeI6", "space_group": "Fm-3m", "property": "point defect", "of": {"defect": "F on I's site"}, "method": {"name": "r²SCAN+rVV10 supercell at one k-point, searched from several starting structures in PBEsol, corrected for its size, and set against HSE06's band edges", "program": "VASP 6.6.1, with our DFT code for the band edges and the permittivity, and pydefect 0.10.1 for the correction"}, "notes": ["Charges from +2 to −2 were calculated, in a supercell of 54 atoms whose images lie 14.3 Å apart. There, at one mean-value k-point, away from Γ, VASP relaxed 16 defect structures with PBEsol, and then, with r²SCAN+rVV10, the best at each charge that the defect held. A relaxation stops, often at its first step in the second functional, once it is predicted to gain under 4 meV more in the first or 8 meV in the second, and that gain is counted. One that runs out of steps may have up to 50 meV left. The size correction (after Kumagai and Oba) uses a static permittivity of 9.0.", "An electron that might trap itself beside it wasn't sought. Only the nearest neighbours are listed, so longer bonds may be left out.", "The remaining notes are on the crystal's structure and ground state.", "The gap of a halide in r²SCAN+rVV10 is typically 25 to 35% too narrow, by our tests.", "With spin–orbit coupling a gap in r²SCAN+rVV10 is usually too narrow, so it needn't be nearer the real one than the gap without."], "caution": "Some of these results are doubtful; see the notes after them.", "structure": {"cell": {"a": 11.683}, "sites": [["Cs", "8c", 0.25, 0.25, 0.25], ["Te", "4a", 0, 0, 0], ["I", "24e", 0.252, 0, 0]], "relaxed_in": "r²SCAN+rVV10", "starting_structure": "a calculated one from the Materials Project"}, "values": {"stable_charges": null, "transition_levels": null, "formation_energy_with_fermi_level_at_valence_band_top_eV": null, "formation_energy_with_fermi_level_in_mid_gap_eV": null}, "ground_state": {"method": "r²SCAN+rVV10", "program": "our DFT code", "energy_above_hull_meV_per_atom": 0, "magnetic_order": "none"}, "notes_on_the_results": {"notes": ["The band edges are HSE06's, by our DFT code, 1.8 eV apart. Aligned by the mean electrostatic potential, HSE06's valence-band top lies 0.19 eV below r²SCAN+rVV10's, and its conduction-band bottom 0.13 eV above r²SCAN+rVV10's, whose gap is 1.46 eV with the supercell's settings. These values leave out spin–orbit coupling, which narrows the ground state's gap by 0.23 eV. Unless it is said below, a deep level stays put while those edges move, so its depth changes by that edge's shift.", "The defect's levels aren't settled, since at a charge of +2 the whole cell rearranged. Started from the same rearrangement, the perfect supercell gains nothing that matters in PBEsol, so the rearrangement is the defect's own, and reaches too far for this cell.", "The study goes on without counting those runs of the defect, so none of the numbers below is settled. The states that are counted give no level in the gap.", "At a charge of 0, it has 1 Te at 2.02 Å, where I had 1 Te at 2.94 Å, and lies 0.8 Å off the site.", "Formation energy, not settled: 0.49 eV with the Fermi level in mid-gap (0.49 eV at the valence-band top and 0.49 eV at the conduction-band bottom), with chemical potentials, counted from the elements at 0 K, of −3.03 eV for F and −0.34 eV for I, in equilibrium with elemental Te, solid CsI from the Materials Project and solid CsTeF₅ from the Materials Project. By these energies the crystal can't form from I₂ at 1000 K and 1 bar (−1.06 eV for I), so the growth that needs the least of that gas is taken, whether or not it is the best.", "At a charge of +2 at least one starting structure didn't settle, or rearranged the whole cell, and is left out.", "These further numbers aren't settled. Another state at a charge of +2 isn't counted, since the whole cell rearranged. If it is counted, then by r²SCAN+rVV10's own states, at +2, +1, 0 and −2, the uncounted state at a charge of +2 misses being stable by 0.56 eV. At a charge of +1 the search for a trapped hole found one that is bound by 0.27 eV, but only 17% of it lies on its leading atom. The distortion that traps the hole costs 0.24 eV, so that its light would peak at 1.26 eV."], "on_the_method": {"known_error": "This sort of defect wasn't checked systematically, but donors' levels deeper than 0.1 eV were 0.4 eV from measured ones on average, and anion vacancies' 0.6 eV; formation energies were 0.5 eV off for Schottky and Frenkel pairs, nearly all in halides, and a like calculation of neutral oxygen vacancies was 0.8 eV off."}}, "run_times": {"this_property": ["Our DFT code, r²SCAN single point, 2 runs (9 atoms): 7 s (3×3×3 k-mesh) and 9 s (5×5×5 k-mesh) on 4 vCPUs (Intel Xeon).", "Our DFT code, r²SCAN single point with band energies, 3 runs (9 atoms, 3×3×3 k-mesh): from 9 s (bands at 15 k-points) to 11 s (bands at 22 k-points) on 4 vCPUs (Intel Xeon), summing to 30 s.", "Our DFT code, HSE06 single point (9 atoms, 4×4×4 k-mesh): 51 s on 16 vCPUs (Intel Xeon).", "Our DFT code, r²SCAN single point with band energies (9 atoms, 4×4×4 k-mesh, bands at 4 k-points): 11 s on 4 vCPUs (Intel Xeon).", "Our DFT code, r²SCAN DFPT Γ-point phonons, permittivity and Born charges with their ground state (9 atoms, 4×4×4 k-mesh, further k-points of its own for the field's response): 54 s on 16 vCPUs (Intel Xeon).", "pydefect, finite-size charge corrections, 19 runs: 2 to 5 s each on 4 vCPUs, summing to 48 s.", "Its runs, timed or not, include those on the perfect crystal, and any on an element, but not those behind its hull of competing phases."]}}